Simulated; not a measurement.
{"formula": "V4Co5Sb5", "space_group": "I-4", "property": "surface energy and band edges", "of": {"face": "(3 1 2)", "terminations": ["V4Co3Sb4, with CoSb at 0.19 Å beneath it as cut", "Co, with CoSb at 1.66 Å beneath it as cut"]}, "method": {"name": "r²SCAN on a slab", "program": "dft", "known_error": "In our r²SCAN tests on ten faces, ionisation energies were 0.8 eV too low on average and up to 1.7 (MgO and ZnO), and seven faces' affinities 0.4 eV off on average and up to 1.2; the surface energy is untested."}, "notes": ["The slab has no spin, so any moment that Co would take up at the face is left out.", "The band edges given are the crystal's own.", "The surface stress is rough: in our test on one face of a metal, it went from 0.8 to 1.9 N/m with the mesh and the thickness.", "The slab's two sides differ, so its energy and stress are their means, and any pair of numbers is in the order of the terminations.", "The slab is bare and stoichiometric. A learned potential (PET-OMat) chose its cut and starting positions, from which r²SCAN relaxed it, with its middle held. A reconstruction may have been missed.", "The values leave out spin–orbit coupling."], "caution": "Some of these results are doubtful; see the notes after them.", "values": {"mean_surface_energy_J_per_m2": 1.92, "ionisation_energy_eV": [4.81, 4.89], "electron_affinity_eV": [3.93, 4.01], "work_function_eV": [4.37, 4.45], "mean_tensile_surface_stress_averaged_over_directions_N_per_m": 1.4, "outer_atoms_move_out_from_slab_middle_A": [{"Sb": {"least": 0.1, "greatest": 0.24}, "V": {"least": -0.26, "greatest": -0.13}, "Co": -0.18}, {"Co": -1.92}]}, "structure": {"cell": {"a": 9.026, "c": 5.747}, "sites": [["V", "8g", 0.0972, 0.2005, 0.2585], ["Co", "2a", 0, 0, 0], ["Co", "8g", 0.1072, 0.7149, 0.473], ["Sb", "2c", 0, 0.5, 0.25], ["Sb", "8g", 0.0885, 0.2169, 0.7608]], "relaxed_in": "r²SCAN", "starting_structure": "a calculated one from the Open Quantum Materials Database", "slab": {"atoms": 126, "thickness_A": 18.2, "surface_cell": {"a": 7.0, "b": 16.67, "gamma": 82.1}}}, "ground_state": {"method": "r²SCAN", "program": "dft", "energy_above_hull_meV_per_atom": 0, "magnetic_order": "none"}, "notes_on_the_results": {"notes": ["Relaxing forms new V–Co bonds of 2.44 Å in place of severed ones.", "It moves Co atoms by up to 2.9 Å, so the values are of a face that has rearranged, and may no longer end as it was cut.", "The slab has no gap, because its faces have states of their own or charge passes between them. Moments or a larger reconstruction could open a gap and lower the energy.", "HSE06 wasn't run on this slab, and so gives no band edges, but it gives the crystal a gap of 1.34 eV.", "The cut breaks 13.8 V–Sb (2.83 to 3.01 Å), 10.4 Co–Sb (2.44 to 2.52 Å) and 7.8 V–Co (2.35 to 2.50 Å) bonds per nm², for the two new faces together.", "Another cut of this face gives 1.87 J/m², as the mean of its two sides.", "The remaining notes are on the crystal's structure and ground state.", "Without spin–orbit coupling, a narrow gap in r²SCAN of a compound of Sb, Te, Hg or Tl can be too wide as well as too narrow."]}, "run_times": {"this_property": ["The learned potential PET-OMat, first guess at the structure, which DFT may not use (14 atoms): 10 s on 4 vCPUs (AMD EPYC).", "The learned potential PET-OMat, screening and relaxations of candidate slabs, 3 runs (at most 128 atoms): from 48 s (1 face) to 7.0 min (14 faces) on 16 vCPUs, summing to 9.3 min.", "r²SCAN single point, 28 runs: from 23 s (28 atoms, 12 k-points, cell with vacuum) to 18 min (126 atoms, 32 k-points, cell with vacuum) on 16 vCPUs (Intel Xeon), summing to 2.2 h.", "r²SCAN single point (14 atoms, 150 k-points): 81 s on 4 vCPUs (Intel Xeon).", "r²SCAN relaxation in a fixed cell, 16 runs (cell with vacuum): from 56 s (28 atoms, 16 k-points, 6 steps) to 17 min (126 atoms, 18 k-points, 5 steps) on 16 vCPUs (Intel Xeon), summing to 1.9 h.", "HSE06 single point with band energies (14 atoms, 81 k-points, bands at 4 k-points): 69 s on 16 vCPUs (Intel Xeon).", "r²SCAN single point with band energies, 2 runs (14 atoms, bands at 1 k-point): 21 s (81 k-points) and 24 s (5×5×5 k-mesh) on 4 vCPUs (Intel Xeon).", "r²SCAN single point with band energies, 2 runs (84 atoms, 15 k-points, cell with vacuum): 4.8 min (bands at 18 k-points) and 11 min (bands at 17 k-points) on 16 vCPUs (Intel Xeon).", "HSE06 single point, 3 runs (cell with vacuum): from 2.3 min (28 atoms, 12 k-points) to 10 min (56 atoms, 6 k-points) on 16 vCPUs (Intel Xeon), summing to 22 min.", "Together these used 77 vCPU-hours.", "These runs were for 6 cuts of its faces together."]}}